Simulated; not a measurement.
{"formula": "BeS", "space_group": "F-43m", "property": "the band gap in LAK, TASK, mTASK or HLE17, semilocal stand-ins for a hybrid", "method": {"name": "a meta-GGA made for gaps, starting from the crystal as relaxed in r²SCAN", "program": "VASP 6.6.1", "settings": {"functional": "TASK"}, "run_in": "TASK", "in_general": "Each meta-GGA is self-consistent on the ground state's structure and magnetic order, without spin–orbit coupling. In our tests against measured gaps, mean errors for s–p semiconductors and wide-gap insulators were: TASK +0.1 and −0.5 eV, mTASK +0.4 and +0.5, LAK −0.2 and −2.4, HLE17 −0.3 and −1.7, and r²SCAN −0.6 and −2.5. All were low for oxides with empty d shells, and TASK averaged −0.7 in oxides and fluorides. VASP gives the levels, and our own scripts find the band edges. Any check in GPAW calls Libxc through a wrapper of our own for LAK and HLE17, and makes some of its PAW files afresh."}, "values": {"band_gap_in_TASK_in_eV": 4.36, "excess_of_the_least_direct_gap_over_the_band_gap_in_TASK_in_eV": 2.7}, "structure": {"cell": {"a": 4.869}, "sites": [["Be", "4a", 0, 0, 0], ["S", "4c", 0.25, 0.25, 0.25]], "relaxed_in": "r²SCAN", "starting_structure": "a measured one from the Crystallography Open Database"}, "notes_on_the_results": {"notes": ["Band gap in TASK, by VASP, on the structure that r²SCAN gave: 4.36 eV, indirect, from Γ to X. The least direct gap is 7.06 eV, at Γ.", "Band gap in r²SCAN itself, by our DFT code in the ground state: 3.59 eV, indirect, from Γ to X."]}, "run_times": {"this_calculation": ["VASP, TASK ground state and band-edge search (2 atoms, 7×7×7 k-mesh): 25 s on 16 vCPUs (AMD EPYC)."]}}